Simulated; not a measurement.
{"formula": "NaBeSb", "space_group": "P6_3/mmc", "property": "lattice thermal conductivity", "of": {"temperature_K": 600}, "method": {"name": "the phonons' Boltzmann equation with three-phonon, four-phonon and isotope scattering, and wave-like tunnelling between branches, on forces from r²SCAN", "program": "Our DFT code, phono3py 4.13 and FourPhonon 1.3, with our own scripts for the force constants", "known_error": "In our test of r²SCAN near 300 K on 7 crystals with such strongly damped phonons, it was typically a factor of 1.4 from the measured value, and mostly too low."}, "notes": ["The conductivity is a mean over directions, for the perfect lattice as it is at 0 K, whether or not that survives to this temperature.", "The force constants were fitted to the forces in 92 randomly displaced supercells, with Born charges found by perturbation theory in our DFT code with r²SCAN.", "The strongest bonds set the cubic forces' share, which says little of a loosely held atom.", "The carriers' medians are weighted by the heat that each mode carries, and that of the free path needn't be the product of the other two. These medians follow whichever modes still carry the heat, so more scattering can raise them.", "The carriers' speed along a direction is only its part that way, and the figures that name no direction are of the mean.", "Branches are counted from the lowest at each wavevector.", "The phonons' mesh has 2,023 wavevectors, and a listed mode's share of the heat is that of all its equivalent wavevectors together. The modes nearest Γ also stand for the longer waves that the mesh misses, so their shares, and those of the lowest frequencies, depend on the mesh. The four-phonon rates are sampled at random, so the lifetime and share of a mode that is scattered mostly that way can be far off.", "Tunnelling between branches is in the conductivity, and is left out of the shares of the heat and of the medians.", "The grains' walls are taken to scatter every phonon. The values by axis within one grain have the bulk crystal's tunnelling.", "Wavevectors q are in the reciprocal axes of the conventional cell.", "The values leave out spin–orbit coupling.", "The remaining notes are on the crystal's structure and ground state.", "The gap in r²SCAN is typically 20 to 30% too narrow, by our tests.", "With spin–orbit coupling a gap in r²SCAN is usually too narrow, so it needn't be nearer the real one than the gap without."], "caution": "Some of these results are doubtful; see the notes after them.", "values": {"conductivity_W_per_m_K": 2.8, "conductivity_by_axis_W_per_m_K": {"a": 3.9, "b": 3.9, "c": 0.64}, "isotopically_pure_conductivity_W_per_m_K": 2.8, "conductivity_in_100_nm_grains_W_per_m_K": 2.3, "conductivity_by_axis_within_one_100_nm_grain_W_per_m_K": {"a": 3.2, "b": 3.2, "c": 0.52}, "frequency_below_which_heat_is_carried_in_100_nm_grains_cm-1": {"50%": 85, "90%": 179}, "percent_of_heat_by_the_lowest_three_branches_in_100_nm_grains": 43, "lattice_thermal_diffusivity_mm2_per_s": 1.6, "isochoric_heat_capacity_MJ_per_m3_K": 1.73, "heat_carriers": {"median_free_path_nm": 13, "median_speed_km_per_s": 2.6, "median_lifetime_ps": 4.6, "percent_of_heat_capacity_that_carries_half_the_heat": 2.6}, "heat_carriers_along_the_best_direction": {"median_speed_km_per_s": 2.3, "median_lifetime_ps": 4.6, "percent_of_heat_capacity_that_carries_half_the_heat": 1.7}, "heat_carriers_along_the_worst_direction": {"median_speed_km_per_s": 1.7, "median_lifetime_ps": 4.9, "percent_of_heat_capacity_that_carries_half_the_heat": 0.46}, "frequency_below_which_heat_is_carried_cm-1": {"50%": 79, "90%": 146}, "percent_of_heat_by_frequency_cm-1": {"0 to 50": 26, "50 to 100": 56, "100 to 150": 9, "150 to 200": 2, "200 to 250": 1, "250 to 300": 3, "over 300": 4}, "percent_of_heat_by_branch": {"1": 5, "2": 13, "3": 31, "4": 19, "5": 13, "6": 8, "7 to 18": 12}, "modes_that_carry_the_most_heat": [{"branch": 3, "at": "q = (1/17, 0, 0)", "equivalent_wavevectors": 6, "frequency_cm-1": 32, "speed_km_per_s": 5.7, "lifetime_ps": 32, "percent_of_heat": 6.2}, {"branch": 3, "at": "q = (1/17, 0, 1/7)", "equivalent_wavevectors": 12, "frequency_cm-1": 34, "speed_km_per_s": 5.4, "lifetime_ps": 10, "percent_of_heat": 3.0}, {"branch": 2, "at": "q = (1/17, 0, 0)", "equivalent_wavevectors": 6, "frequency_cm-1": 19, "speed_km_per_s": 3.4, "lifetime_ps": 34, "percent_of_heat": 2.4}, {"branch": 3, "at": "q = (1/17, 1/17, 1/7)", "equivalent_wavevectors": 12, "frequency_cm-1": 55, "speed_km_per_s": 5.2, "lifetime_ps": 8.7, "percent_of_heat": 1.9}, {"branch": 3, "at": "q = (1/17, 1/17, 0)", "equivalent_wavevectors": 6, "frequency_cm-1": 54, "speed_km_per_s": 5.3, "lifetime_ps": 13, "percent_of_heat": 1.6}, {"branch": 5, "at": "q = (2/17, 1/17, 1/7)", "equivalent_wavevectors": 24, "frequency_cm-1": 79, "speed_km_per_s": 4.7, "lifetime_ps": 4.3, "percent_of_heat": 1.4}, {"branch": 2, "at": "q = (2/17, 1/17, 1/7)", "equivalent_wavevectors": 24, "frequency_cm-1": 50, "speed_km_per_s": 3.0, "lifetime_ps": 9.4, "percent_of_heat": 1.3}, {"branch": 5, "at": "q = (2/17, 1/17, 2/7)", "equivalent_wavevectors": 24, "frequency_cm-1": 81, "speed_km_per_s": 4.4, "lifetime_ps": 4.4, "percent_of_heat": 1.3}], "heat_capacity_weighted_anharmonic_linewidth_percent_of_frequency": 5.8, "that_linewidth_without_four_phonon_scattering_percent": 2.5, "cubic_forces_at_classical_thermal_displacements_percent_of_harmonic": 26, "four_phonon_percent_of_heat_carrying_phonons_scattering": 37, "tunnelling_percent_of_conductivity": 3}, "structure": {"cell": {"a": 4.153, "c": 9.283}, "sites": [["Na", "2a", 0, 0, 0], ["Be", "2c", "1/3", "2/3", 0.25], ["Sb", "2d", "1/3", "2/3", 0.75]], "relaxed_in": "r²SCAN", "starting_structure": "a measured one from the Crystallography Open Database"}, "ground_state": {"method": "r²SCAN", "program": "our DFT code", "energy_above_hull_meV_per_atom": 3, "magnetic_order": "none"}, "notes_on_the_results": {"notes": ["The conductivity would be 103% higher without four-phonon scattering, and unchanged in the relaxation-time approximation. The rise without four-phonon scattering is more than those collisions' share suggests, partly since it rests on modes with little other scattering, which are sampled coarsely.", "Our own correction for the longest sound waves, which phono3py's mesh samples poorly, gives 6% of the conductivity.", "Tunnelling isn't calculated again for the mean values without four-phonon scattering, with one isotope of each element and in grains, but is held at 0.08 W/(m K).", "By the fitted force constants, the lowest optical mode at Γ is 49 cm⁻¹, moving the atoms mostly perpendicular to c, with 93% of its kinetic energy on Sb; and the lowest mode of the waves that double the cell, at A, is 33 cm⁻¹, moving the atoms mostly perpendicular to c, with 84% of its kinetic energy on Sb. Under 40 cm⁻¹ the fit can be off by tens of cm⁻¹, and can hide a weak instability.", "At 600 K its phonons are strongly damped. Heat then also shifts their frequencies, which is left out, and can change the value by a third or more.", "A separate calculation of its harmonic spectrum, by frozen waves, found no imaginary mode at its own wavevectors.", "The remaining notes are on the crystal's structure and ground state.", "Only estimates put some other structures of this formula higher, so one may still be lower. They rest partly on a stored DFT result in VASP's r²SCAN+D3, shifted by a fit to the scale of our DFT code's r²SCAN, and partly on a structure that a learned potential relaxed, and DFT didn't."]}, "run_times": {"this_property": ["Drawing of randomly displaced supercells: 2 s on 4 vCPUs (AMD EPYC).", "Our DFT code, r²SCAN single point, 90 runs: from 10 s (18 atoms, 16 k-points) to 31 s (30 atoms, 12 k-points) on 4 vCPUs (AMD EPYC), summing to 27 min.", "Our DFT code, r²SCAN single point, 6 runs: from 8 s (30 atoms, 16 k-points) to 16 s (30 atoms, 36 k-points) on 16 vCPUs (AMD EPYC), summing to 69 s.", "Our DFT code, r²SCAN DFPT permittivity and Born charges with their ground state (6 atoms, 147 k-points, 605-point k-mesh for the density and further k-points of its own for the field's response): 49 s on 4 vCPUs (AMD EPYC).", "phono3py and FourPhonon, phonon Boltzmann transport with three-phonon scattering and randomly sampled four-phonon processes, after a fit of force constants to given forces (6 atoms, 2,023 three-phonon q-points): 2.2 min on 16 vCPUs (Intel Xeon).", "Together these used 2.7 vCPU-hours."]}}